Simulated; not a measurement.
{"formula": "NaTiCl2F2", "space_group": "C2/c", "property": "effective masses", "method": {"name": "r²SCAN+U without spin–orbit coupling or phonons, as the bare bands' conductivity masses, averaged over each edge's carriers at 300 K", "program": "The DFT code and BoltzTraP2 26.3.1"}, "notes": ["A carrier's mass is the harmonic mean over directions.", "The distance to the next band is the least at one k-point, among the states within 0.1 eV of the edge.", "The moments are held in their order, which a real crystal may have lost at 300 K. Another order, even of nearly the same energy, can halve or double a heavy mass.", "Values are capped at 50 mₑ. A heavier mass is only rough, and the interpolation's noise can make it far too light.", "These masses can depend strongly on the U, and with the same U two codes differed by a quarter in one of our tests. Real carriers in such a crystal may hop as small polarons, which are left out.", "Coordinates of k are in the reciprocal axes of the conventional cell.", "The remaining notes are on the crystal's structure and ground state.", "In our tests on five chlorides and bromides, the gap in r²SCAN with a U was up to 1.5 eV too narrow. We have tested no fluoride, whose gap may be several eV too narrow.", "r²SCAN+U can choose the wrong magnetic order, or give one to a crystal that really has none.", "A U can give moments to a compound with one d electron that really has none, as it does the metal SrVO₃, and VO₂, whose ions really pair."], "caution": "Some of these results are doubtful; see the notes after them.", "values": {"electron_mass_mₑ": 13, "electron_masses_by_direction_mₑ": {"along c": 8.0, "along b": 10, "normal to the bc plane": "over 50"}, "electron_density_of_states_mass_mₑ": 18, "effective_density_of_conduction_states_at_300_K_per_cm3": 1.8e+21, "conduction_bottom_at": "zone-boundary point k = (0.5, 0.5, −0.5)", "distance_to_the_next_conduction_band_of_its_spin_eV": 0.0, "hole_mass_mₑ": 7.3, "hole_masses_by_direction_mₑ": {"along c": 2.9, "along b": 17, "normal to the bc plane": "over 50"}, "hole_density_of_states_mass_mₑ": 10, "effective_density_of_valence_states_at_300_K_per_cm3": 7.9e+20, "valence_top_at": "zone-boundary point k = (1, 0, −0.5)", "distance_to_the_next_valence_band_of_its_spin_eV": 1.76}, "structure": {"cell": {"a": 11.839, "b": 5.925, "c": 6.746, "beta": 91.6}, "sites": [["Na", "4e", 0, 0.0893, 0.25], ["Ti", "4c", 0.25, 0.25, 0], ["Cl", "8f", 0.1715, 0.4248, 0.3039], ["F", "8f", 0.11, 0.1026, 0.9711]], "relaxed_in": "r²SCAN+U (U = 1.4 eV on Ti)", "starting_structure": "a calculated one, made by putting other elements into a structure from the Materials Project or the Crystallography Open Database and relaxing it with the learned potential PET-OMat"}, "ground_state": {"method": "r²SCAN+U", "program": "dft", "energy_above_hull_meV_per_atom": 39, "magnetic_order": "antiferromagnetic", "kind_of_order_is_decided_in_this_method": false}, "notes_on_the_results": {"notes": ["Electrons, whose edge lies at the zone-boundary point k = (0.5, 0.5, −0.5): 7.95 mₑ along c, 10.0 along b and 110 normal to the bc plane, with a harmonic mean of 12.8. Their density-of-states mass, with all bands and valleys, is 17.5 mₑ. At the edge's own wavevector, the next band of its spin lies 0.06 eV higher. Among the states within 0.1 eV of the edge, that vertical distance falls to zero.", "Holes, whose edge lies at the zone-boundary point k = (1, 0, −0.5): 2.85 mₑ along c, 17.1 along b and 320 normal to the bc plane, with a harmonic mean of 7.27. Their density-of-states mass, with all bands and valleys, is 9.97 mₑ. At the edge's own wavevector, the next band of its spin lies 1.95 eV lower. Among the states within 0.1 eV of the edge, that vertical distance falls to about 1.76 eV.", "The remaining notes are on the crystal's structure and ground state.", "Started from a learned potential's guess instead, DFT relaxes the crystal into another form, with space group C2/c and 17.89 Å³ per atom, which is 13 meV per atom lower, and which the energy above the hull doesn't count.", "The magnetic order is undecided, since the lowest states are too close to rank with confidence.", "The gap depends on the order: in r²SCAN+U and on the same k-points, another state, with a net moment of 1.0 μB per formula unit, has a gap that is 0.19 eV narrower."], "on_the_method": {"known_error": "We have no test on magnets or on bands as narrow as its electrons' and holes', whose masses depend strongly on the functional and the U, and whose real carriers often hop as small polarons."}}, "run_times": {"this_property": ["r²SCAN+U single point with band energies, 4 runs (12 atoms, 192 k-points, spin-polarised): from 27 s (bands at 122 k-points) to 53 s (bands at 320 k-points) on 16 vCPUs (Intel Xeon), summing to 2.9 min.", "BoltzTraP2, band interpolation and Boltzmann transport (12 atoms, 6 bands, 379 irreducible k-points): 5 s on 4 vCPUs (AMD EPYC).", "Together these used 46 vCPU-minutes."]}}